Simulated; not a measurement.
{"material": "amorphous Ga₀.₆Y₀.₄O₀.₉₁N₀.₃₉ on InGaAs₂", "family": "amorphous insulators on silicon, germanium and other cubic channels", "design": {"channel": "InGaAs2", "host": "Ga", "guest": "Y", "share": 0.4, "nitrogen": 0.3}, "what": "one periodic stack of amorphous Ga₀.₆Y₀.₄O₀.₉₁N₀.₃₉ and InGaAs₂(001), with two interfaces", "formula": "Ga66In24Y28As40N30O72", "method": "A stack is periodic, with two abrupt interfaces on InGaAs₂(001), and has no native oxide, interlayer, hydrogen or fixed charge. Both of the channel's faces end in Ga and In. The insulator has just enough extra anions to take the electrons of the faces' cut bonds. The channel is an unstrained, ordered cell of eight atoms, and not a random alloy. The insulator was melted and quenched between the faces by the learned potential PET-MAD, with every mass set to 25 u, under restraints that keep the channel whole, its back bonds free of anions, the anions apart and the film unpolarised. Then r²SCAN relaxed it for up to about eight steps at one k-point, with the channel's inner planes held, and lined up the two sides by the potentials at their atoms. The insulator's edges are medians over 6 cells of the glass alone, which PET-MAD quenched and r²SCAN relaxed. They are from PBE0 with 1/ε∞ of exact exchange, in one snapshot of PET-MAD's zero-point and 300 K vibrations. The channel's edges are HSE06's at r²SCAN's lattice, with the valence edge raised as spin–orbit coupling raises r²SCAN's. The code is our DFT code, but for the channel's lattice and spin–orbit shift and the glass's ε∞, which are VASP's.", "check_against_measurements": {"summary": "This method failed its check, against internal photoemission from one group on 12 channels and photoemission from seven groups on silicon. Between channels, a change in the insulator's conduction edge over the channel's valence edge was 0.68 eV off (root mean square), where 0.5 was allowed and predicting no change gives 0.70. A change of insulator was 0.69 eV off for electrons, against 0.64, and 0.87 for holes, against 0.92. Without silica, both were about twice as far off as predicting no change. Against internal photoemission, the conduction edges of insulators other than silica lay 0.5 eV too low on silicon, on average, and 0.5 eV too high on germanium. Barriers for holes were 0.7 eV too high on average, and Al₂O₃'s and HfO₂'s on silicon 0.9 to 2.3 eV too high. Nine of the alloy channels weren't compared, SiGe among them. The channel's gap, which the barrier for electrons subtracts, is unchecked, as are the density, the permittivity and the bonds.", "properties": {}}, "caveats": ["The potential feels no long-range field, and it sets where the ions near the interface end up, and so the interface's dipole. Melting eight pairs again in r²SCAN moved their mean barriers by up to 0.7 eV, and the standard errors leave that out.", "A stack has a gap if r²SCAN gives it over 0.3 eV at its one k-point. The others are averaged in, and the mean is unsound if they are the majority.", "By our own rule, a cell is partly crystallised if its cations' strongest Bragg peak is over half a perfect crystal's. Glassy ones have 0.15 to 0.4 of it, and some lie between.", "The hybrid's gaps of these glasses can miss those of real films by about 2 eV either way. Silica's is 9.9 eV against a measured 8.9 (Afanas'ev and Stesmans, 2000)."], "this_stack": {"electron_barrier_ev": 1.977, "hole_barrier_ev": 1.321, "r2scan_gap_at_one_k_point_ev": 0.806}, "mean_of_all_stacks": {"electron_barrier_ev": 1.586, "hole_barrier_ev": 1.712, "percent_with_a_gap": 90.0}, "partly_crystallised": false, "strongest_bragg_peak_of_the_cations": 0.163, "mean_atom_of_the_channel_faces": {"bonds_to_insulator_anions": 1.938, "bonds_to_insulator_cations": 0.125, "bonds_along_the_face": 0.0, "share_with_under_four_bonds": 0.125}, "largest_force_left_ev_angstrom": 0.11, "quench_ps": 13.8, "structure_from_learned_potential": {"lattice_angstrom": [[11.782, 0.0, 0.0], [0.0, 11.782, 0.0], [0.0, 0.0, 34.649]], "sites_fractional": [["Ga", 0.0161, 0.0482, 0.425], ["In", 0.2681, 0.2472, 0.4334], ["Ga", 0.0116, 0.517, 0.4189], ["In", 0.2419, 0.7363, 0.4314], ["Ga", 0.5361, 0.9991, 0.428], ["In", 0.79, 0.3099, 0.4245], ["Ga", 0.5419, 0.5643, 0.4198], ["In", 0.7428, 0.7482, 0.4239], ["As", 0.1313, 0.3725, 0.3822], ["As", 0.4051, 0.1302, 0.3873], ["As", 0.1237, 0.8914, 0.3899], ["As", 0.3867, 0.6423, 0.382], ["As", 0.6185, 0.3938, 0.3865], ["As", 0.8858, 0.1485, 0.3821], ["As", 0.6297, 0.8826, 0.3794], ["As", 0.8877, 0.6379, 0.3811], ["Ga", 0.0114, 0.2589, 0.3391], ["In", 0.2602, 0.0086, 0.343], ["Ga", 0.0078, 0.7633, 0.3416], ["In", 0.256, 0.504, 0.3405], ["Ga", 0.5022, 0.2563, 0.3411], ["In", 0.7614, 0.0119, 0.3392], ["Ga", 0.5056, 0.7589, 0.3389], ["In", 0.7551, 0.5069, 0.3391], ["As", 0.1151, 0.125, 0.2975], ["As", 0.385, 0.375, 0.2975], ["As", 0.1151, 0.625, 0.2975], ["As", 0.385, 0.875, 0.2975], ["As", 0.6151, 0.125, 0.2975], ["As", 0.885, 0.375, 0.2975], ["As", 0.6151, 0.625, 0.2975], ["As", 0.885, 0.875, 0.2975], ["Ga", 0.0, 0.0, 0.255], ["In", 0.25, 0.25, 0.255], ["Ga", 0.0, 0.5, 0.255], ["In", 0.25, 0.75, 0.255], ["Ga", 0.5, 0.0, 0.255], ["In", 0.75, 0.25, 0.255], ["Ga", 0.5, 0.5, 0.255], ["In", 0.75, 0.75, 0.255], ["As", 0.1151, 0.375, 0.2125], ["As", 0.385, 0.125, 0.2125], ["As", 0.1151, 0.875, 0.2125], ["As", 0.385, 0.625, 0.2125], ["As", 0.6151, 0.375, 0.2125], ["As", 0.885, 0.125, 0.2125], ["As", 0.6151, 0.875, 0.2125], ["As", 0.885, 0.625, 0.2125], ["Ga", 0.0, 0.25, 0.17], ["In", 0.25, 0.0, 0.17], ["Ga", 0.0, 0.75, 0.17], ["In", 0.25, 0.5, 0.17], ["Ga", 0.5, 0.25, 0.17], ["In", 0.75, 0.0, 0.17], ["Ga", 0.5, 0.75, 0.17], ["In", 0.75, 0.5, 0.17], ["As", 0.1151, 0.125, 0.1275], ["As", 0.385, 0.375, 0.1275], ["As", 0.1151, 0.625, 0.1275], ["As", 0.385, 0.875, 0.1275], ["As", 0.6151, 0.125, 0.1275], ["As", 0.885, 0.375, 0.1275], ["As", 0.6151, 0.625, 0.1275], ["As", 0.885, 0.875, 0.1275], ["Ga", 0.9954, 0.9973, 0.0851], ["In", 0.2452, 0.2528, 0.084], ["Ga", 0.0067, 0.4922, 0.0855], ["In", 0.2601, 0.7395, 0.084], ["Ga", 0.5049, 0.9915, 0.0839], ["In", 0.7475, 0.2501, 0.0822], ["Ga", 0.509, 0.4897, 0.0836], ["In", 0.7434, 0.7565, 0.0838], ["As", 0.1101, 0.3718, 0.038], ["As", 0.3811, 0.1146, 0.0452], ["As", 0.1141, 0.8706, 0.0437], ["As", 0.3943, 0.6054, 0.0402], ["As", 0.6163, 0.3635, 0.0337], ["As", 0.8751, 0.1145, 0.0377], ["As", 0.6196, 0.8785, 0.0334], ["As", 0.8719, 0.6047, 0.0463], ["Ga", 0.0103, 0.216, 0.997], ["In", 0.2304, 0.0169, 0.0012], ["Ga", 0.9735, 0.7489, 0.0145], ["In", 0.2849, 0.4523, 0.9973], ["Ga", 0.4741, 0.2339, 0.9949], ["In", 0.723, 0.0481, 0.9818], ["Ga", 0.5419, 0.6969, 0.999], ["In", 0.7594, 0.4954, 0.9906], ["N", 0.4434, 0.1913, 0.835], ["N", 0.1576, 0.2196, 0.7328], ["Ga", 0.5512, 0.6913, 0.5783], ["Y", 0.3726, 0.0235, 0.67], ["O", 0.6878, 0.9948, 0.9241], ["O", 0.8072, 0.8245, 0.5611], ["Ga", 0.1995, 0.262, 0.6061], ["O", 0.9177, 0.22, 0.6101], ["Ga", 0.1228, 0.7424, 0.559], ["O", 0.216, 0.9844, 0.7068], ["O", 0.2792, 0.788, 0.5625], ["Y", 0.0633, 0.0983, 0.5167], ["Ga", 0.1828, 0.5207, 0.5803], ["O", 0.5275, 0.1238, 0.677], ["O", 0.6321, 0.2872, 0.8733], ["Y", 0.0401, 0.1668, 0.9017], ["Ga", 0.1734, 0.5224, 0.4839], ["O", 0.0322, 0.119, 0.8378], ["Y", 0.2878, 0.7176, 0.9377], ["N", 0.5558, 0.5324, 0.7258], ["O", 0.9428, 0.0063, 0.9092], ["N", 0.8148, 0.7899, 0.8828], ["Y", 0.2924, 0.8365, 0.7503], ["N", 0.4233, 0.7573, 0.8119], ["Y", 0.7549, 0.4114, 0.8487], ["Ga", 0.2016, 0.4363, 0.6595], ["Ga", 0.2549, 0.3502, 0.7429], ["Ga", 0.983, 0.6074, 0.6384], ["Ga", 0.2318, 0.2361, 0.947], ["Ga", 0.0926, 0.9796, 0.8284], ["O", 0.6372, 0.065, 0.4643], ["Ga", 0.7884, 0.4785, 0.5784], ["Ga", 0.7918, 0.1829, 0.5773], ["O", 0.4357, 0.053, 0.5362], ["O", 0.727, 0.1467, 0.632], ["O", 0.373, 0.1802, 0.4814], ["Y", 0.0642, 0.8983, 0.9358], ["Ga", 0.8803, 0.1736, 0.8365], ["Y", 0.7815, 0.8085, 0.6307], ["O", 0.4296, 0.5977, 0.5662], ["Y", 0.8178, 0.7855, 0.7212], ["Ga", 0.4426, 0.623, 0.8476], ["Ga", 0.3033, 0.2158, 0.8557], ["N", 0.2473, 0.1473, 0.8996], ["O", 0.383, 0.0582, 0.7501], ["O", 0.4622, 0.2984, 0.5481], ["Ga", 0.4867, 0.8444, 0.8523], ["O", 0.1179, 0.3431, 0.9236], ["O", 0.8679, 0.3525, 0.6902], ["O", 0.1943, 0.9825, 0.7885], ["N", 0.4385, 0.9071, 0.4578], ["O", 0.437, 0.9547, 0.892], ["O", 0.5774, 0.9584, 0.8363], ["O", 0.6766, 0.0972, 0.5487], ["Y", 0.5557, 0.9619, 0.5759], ["Ga", 0.7054, 0.2361, 0.7643], ["O", 0.7765, 0.1336, 0.727], ["Ga", 0.0426, 0.3104, 0.467], ["O", 0.1451, 0.4381, 0.7691], ["Ga", 0.0159, 0.7953, 0.7726], ["Y", 0.2441, 0.7179, 0.6454], ["Ga", 0.3601, 0.0071, 0.4896], ["O", 0.1984, 0.889, 0.6321], ["O", 0.5651, 0.7812, 0.5306], ["O", 0.2095, 0.3305, 0.8465], ["O", 0.4864, 0.8707, 0.6974], ["N", 0.1235, 0.6061, 0.4439], ["O", 0.095, 0.7352, 0.9108], ["N", 0.609, 0.6578, 0.4569], ["O", 0.2537, 0.1537, 0.6447], ["Y", 0.6332, 0.0088, 0.7143], ["Ga", 0.224, 0.0825, 0.7491], ["O", 0.1791, 0.761, 0.7007], ["N", 0.562, 0.713, 0.8758], ["Y", 0.2549, 0.9738, 0.5782], ["Ga", 0.5406, 0.3971, 0.7521], ["Y", 0.1581, 0.7258, 0.8473], ["Ga", 0.4117, 0.5609, 0.7044], ["Y", 0.702, 0.4794, 0.6825], ["O", 0.8947, 0.0636, 0.548], ["N", 0.2714, 0.9172, 0.9507], ["O", 0.1022, 0.5588, 0.6705], ["O", 0.5521, 0.1172, 0.9686], ["Ga", 0.8092, 0.947, 0.8865], ["N", 0.774, 0.0552, 0.8439], ["N", 0.1883, 0.59, 0.5316], ["O", 0.3712, 0.6763, 0.7385], ["O", 0.4129, 0.9861, 0.6105], ["N", 0.2067, 0.1735, 0.5615], ["Ga", 0.8446, 0.6034, 0.7866], ["O", 0.1066, 0.5491, 0.8574], ["O", 0.8597, 0.2468, 0.7889], ["Y", 0.7425, 0.6893, 0.5197], ["O", 0.8901, 0.483, 0.8133], ["Ga", 0.3315, 0.6689, 0.5326], ["O", 0.0107, 0.8473, 0.8227], ["Ga", 0.6904, 0.9861, 0.802], ["N", 0.9457, 0.6601, 0.7517], ["O", 0.9971, 0.1067, 0.6819], ["O", 0.1735, 0.9221, 0.8721], ["N", 0.8694, 0.4947, 0.6249], ["O", 0.9194, 0.2462, 0.9543], ["O", 0.7857, 0.8159, 0.4775], ["N", 0.2745, 0.4191, 0.6069], ["Ga", 0.8462, 0.3731, 0.5073], ["Y", 0.4785, 0.429, 0.5919], ["O", 0.8379, 0.523, 0.5281], ["O", 0.7457, 0.9094, 0.6805], ["O", 0.4238, 0.6486, 0.6573], ["O", 0.7633, 0.3299, 0.5581], ["O", 0.7266, 0.2973, 0.4814], ["O", 0.6439, 0.3127, 0.7147], ["N", 0.9192, 0.3072, 0.8711], ["Y", 0.5508, 0.706, 0.7639], ["Y", 0.1372, 0.5964, 0.7342], ["Y", 0.0535, 0.4038, 0.8237], ["Ga", 0.9508, 0.3701, 0.9236], ["Ga", 0.7156, 0.707, 0.8512], ["O", 0.0618, 0.8837, 0.5518], ["O", 0.8926, 0.4962, 0.9472], ["Y", 0.2544, 0.4712, 0.8888], ["O", 0.6511, 0.5643, 0.5743], ["O", 0.6866, 0.8817, 0.7615], ["N", 0.6276, 0.3525, 0.7952], ["Y", 0.9157, 0.6624, 0.9148], ["Ga", 0.4535, 0.1608, 0.7816], ["O", 0.9454, 0.0205, 0.4708], ["O", 0.4058, 0.3049, 0.7586], ["Y", 0.5829, 0.2007, 0.5061], ["O", 0.3611, 0.6915, 0.4817], ["O", 0.3098, 0.6638, 0.8795], ["N", 0.6485, 0.6181, 0.9684], ["N", 0.1235, 0.1307, 0.9705], ["Ga", 0.5011, 0.7698, 0.4773], ["O", 0.2199, 0.9941, 0.5092], ["N", 0.2889, 0.4586, 0.7032], ["Y", 0.5949, 0.1082, 0.8763], ["O", 0.2525, 0.5471, 0.949], ["O", 0.6069, 0.1085, 0.7743], ["O", 0.9686, 0.8931, 0.7342], ["O", 0.6832, 0.6823, 0.6816], ["Ga", 0.3425, 0.2004, 0.5359], ["N", 0.9258, 0.4093, 0.4507], ["Ga", 0.5436, 0.7575, 0.6642], ["O", 0.4587, 0.7619, 0.959], ["Ga", 0.9266, 0.9271, 0.5744], ["Ga", 0.2838, 0.9946, 0.902], ["N", 0.1004, 0.6458, 0.6013], ["O", 0.1633, 0.7324, 0.7806], ["O", 0.7452, 0.5674, 0.8862], ["O", 0.5975, 0.3755, 0.6393], ["Ga", 0.6267, 0.2358, 0.6646], ["N", 0.0968, 0.3182, 0.6471], ["N", 0.4307, 0.4672, 0.8555], ["N", 0.5876, 0.8017, 0.6134], ["Y", 0.058, 0.9075, 0.6775], ["Y", 0.482, 0.9392, 0.9534], ["Ga", 0.6294, 0.6393, 0.9172], ["N", 0.7032, 0.6537, 0.8005], ["O", 0.9392, 0.7842, 0.9655], ["Y", 0.786, 0.9902, 0.4975], ["Ga", 0.5165, 0.3437, 0.8381], ["N", 0.3567, 0.3102, 0.9687], ["N", 0.9195, 0.9488, 0.6266], ["O", 0.9725, 0.2727, 0.5132], ["Y", 0.934, 0.2233, 0.7296], ["O", 0.1897, 0.3681, 0.478], ["Ga", 0.9384, 0.3528, 0.6415], ["Ga", 0.1379, 0.1898, 0.6789], ["O", 0.1075, 0.1667, 0.4515], ["O", 0.9251, 0.7337, 0.6635], ["Ga", 0.8821, 0.0938, 0.6428]]}, "structure_after_r2scan": {"lattice_angstrom": [[11.782, 0.0, 0.0], [0.0, 11.782, 0.0], [0.0, 0.0, 34.649]], "sites_fractional": [["Ga", 0.008, 0.0466, 0.4262], ["In", 0.258, 0.243, 0.436], ["Ga", 0.0069, 0.5135, 0.4199], ["In", 0.2377, 0.7356, 0.4337], ["Ga", 0.5244, 0.9964, 0.4295], ["In", 0.7839, 0.3075, 0.426], ["Ga", 0.5337, 0.5629, 0.4202], ["In", 0.7342, 0.7454, 0.4265], ["As", 0.1277, 0.3704, 0.3827], ["As", 0.3995, 0.1317, 0.3885], ["As", 0.1182, 0.8895, 0.3911], ["As", 0.3804, 0.6436, 0.3823], ["As", 0.6144, 0.3932, 0.3868], ["As", 0.8814, 0.1483, 0.3823], ["As", 0.6237, 0.8813, 0.3809], ["As", 0.8835, 0.639, 0.383], ["Ga", 0.0089, 0.2572, 0.3394], ["In", 0.257, 0.0061, 0.3442], ["Ga", 0.0055, 0.762, 0.3425], ["In", 0.2538, 0.5018, 0.341], ["Ga", 0.5006, 0.2548, 0.3417], ["In", 0.7579, 0.0085, 0.3401], ["Ga", 0.504, 0.7573, 0.3394], ["In", 0.7545, 0.5069, 0.3402], ["As", 0.1151, 0.125, 0.2975], ["As", 0.385, 0.375, 0.2975], ["As", 0.1151, 0.625, 0.2975], ["As", 0.385, 0.875, 0.2975], ["As", 0.6151, 0.125, 0.2975], ["As", 0.885, 0.375, 0.2975], ["As", 0.6151, 0.625, 0.2975], ["As", 0.885, 0.875, 0.2975], ["Ga", 0.0, 0.0, 0.255], ["In", 0.25, 0.25, 0.255], ["Ga", 0.0, 0.5, 0.255], ["In", 0.25, 0.75, 0.255], ["Ga", 0.5, 0.0, 0.255], ["In", 0.75, 0.25, 0.255], ["Ga", 0.5, 0.5, 0.255], ["In", 0.75, 0.75, 0.255], ["As", 0.1151, 0.375, 0.2125], ["As", 0.385, 0.125, 0.2125], ["As", 0.1151, 0.875, 0.2125], ["As", 0.385, 0.625, 0.2125], ["As", 0.6151, 0.375, 0.2125], ["As", 0.885, 0.125, 0.2125], ["As", 0.6151, 0.875, 0.2125], ["As", 0.885, 0.625, 0.2125], ["Ga", 0.0, 0.25, 0.17], ["In", 0.25, 0.0, 0.17], ["Ga", 0.0, 0.75, 0.17], ["In", 0.25, 0.5, 0.17], ["Ga", 0.5, 0.25, 0.17], ["In", 0.75, 0.0, 0.17], ["Ga", 0.5, 0.75, 0.17], ["In", 0.75, 0.5, 0.17], ["As", 0.1151, 0.125, 0.1275], ["As", 0.385, 0.375, 0.1275], ["As", 0.1151, 0.625, 0.1275], ["As", 0.385, 0.875, 0.1275], ["As", 0.6151, 0.125, 0.1275], ["As", 0.885, 0.375, 0.1275], ["As", 0.6151, 0.625, 0.1275], ["As", 0.885, 0.875, 0.1275], ["Ga", 0.9933, 0.9977, 0.085], ["In", 0.245, 0.252, 0.0844], ["Ga", 0.0069, 0.4917, 0.0863], ["In", 0.2607, 0.7389, 0.0836], ["Ga", 0.5049, 0.9916, 0.0838], ["In", 0.7455, 0.2517, 0.0815], ["Ga", 0.5097, 0.4894, 0.0829], ["In", 0.7446, 0.7555, 0.0837], ["As", 0.1047, 0.3673, 0.0397], ["As", 0.3788, 0.1136, 0.0455], ["As", 0.1083, 0.8657, 0.0442], ["As", 0.3959, 0.6066, 0.0398], ["As", 0.6152, 0.367, 0.0322], ["As", 0.8689, 0.1097, 0.0388], ["As", 0.6177, 0.8775, 0.0348], ["As", 0.8695, 0.5989, 0.0473], ["Ga", 0.0011, 0.2137, 0.9983], ["In", 0.2214, 0.017, 0.0035], ["Ga", 0.9705, 0.7387, 0.0138], ["In", 0.2783, 0.4503, 0.0002], ["Ga", 0.4686, 0.2359, 0.9952], ["In", 0.7129, 0.0451, 0.9839], ["Ga", 0.5451, 0.6973, 0.9975], ["In", 0.76, 0.5036, 0.9882], ["N", 0.4288, 0.1831, 0.8374], ["N", 0.1387, 0.2178, 0.7347], ["Ga", 0.5405, 0.6896, 0.5799], ["Y", 0.3536, 0.0215, 0.6719], ["O", 0.6817, 0.9879, 0.9271], ["O", 0.7996, 0.8116, 0.5648], ["Ga", 0.181, 0.2565, 0.6076], ["O", 0.8971, 0.2148, 0.6135], ["Ga", 0.109, 0.7394, 0.5608], ["O", 0.1952, 0.9841, 0.7076], ["O", 0.2665, 0.7824, 0.5653], ["Y", 0.0504, 0.0891, 0.5184], ["Ga", 0.1648, 0.5165, 0.5818], ["O", 0.5084, 0.1196, 0.6799], ["O", 0.6237, 0.2744, 0.8747], ["Y", 0.0324, 0.1601, 0.9028], ["Ga", 0.166, 0.5207, 0.4851], ["O", 0.0187, 0.1075, 0.8402], ["Y", 0.2806, 0.7146, 0.9421], ["N", 0.5374, 0.5289, 0.7295], ["O", 0.9355, 0.9968, 0.911], ["N", 0.7936, 0.7749, 0.8891], ["Y", 0.275, 0.8382, 0.7489], ["N", 0.401, 0.7427, 0.8184], ["Y", 0.7464, 0.3967, 0.8495], ["Ga", 0.1854, 0.4304, 0.6614], ["Ga", 0.2404, 0.3447, 0.745], ["Ga", 0.9689, 0.6033, 0.641], ["Ga", 0.2218, 0.2324, 0.9493], ["Ga", 0.0801, 0.969, 0.8305], ["O", 0.622, 0.0633, 0.4663], ["Ga", 0.778, 0.4764, 0.58], ["Ga", 0.7752, 0.1796, 0.5798], ["O", 0.4227, 0.0478, 0.5381], ["O", 0.7046, 0.1401, 0.6338], ["O", 0.3606, 0.1747, 0.4833], ["Y", 0.0583, 0.8945, 0.9397], ["Ga", 0.8667, 0.16, 0.8389], ["Y", 0.7661, 0.7986, 0.6344], ["O", 0.4211, 0.5916, 0.5677], ["Y", 0.798, 0.7759, 0.7271], ["Ga", 0.4414, 0.6085, 0.8553], ["Ga", 0.2907, 0.2152, 0.8582], ["N", 0.2382, 0.1439, 0.9022], ["O", 0.3612, 0.0503, 0.753], ["O", 0.4466, 0.2933, 0.5504], ["Ga", 0.4792, 0.8334, 0.8553], ["O", 0.1081, 0.3388, 0.9268], ["O", 0.8502, 0.3511, 0.693], ["O", 0.1676, 0.9728, 0.7871], ["N", 0.4269, 0.9015, 0.4588], ["O", 0.4331, 0.9503, 0.8961], ["O", 0.5555, 0.9541, 0.8364], ["O", 0.6625, 0.0957, 0.5503], ["Y", 0.5411, 0.9632, 0.5799], ["Ga", 0.6853, 0.2291, 0.7657], ["O", 0.7553, 0.132, 0.7254], ["Ga", 0.0332, 0.3063, 0.4694], ["O", 0.1413, 0.4385, 0.7737], ["Ga", 0.0047, 0.7857, 0.7763], ["Y", 0.2266, 0.7144, 0.6468], ["Ga", 0.3494, 0.0008, 0.4915], ["O", 0.1782, 0.8845, 0.6339], ["O", 0.5546, 0.7773, 0.5321], ["O", 0.1927, 0.3283, 0.851], ["O", 0.4643, 0.8663, 0.699], ["N", 0.119, 0.604, 0.4445], ["O", 0.1053, 0.7421, 0.911], ["N", 0.5991, 0.6549, 0.4576], ["O", 0.2339, 0.1495, 0.6464], ["Y", 0.6161, 0.0014, 0.7158], ["Ga", 0.2027, 0.0798, 0.7506], ["O", 0.164, 0.7597, 0.7023], ["N", 0.5644, 0.7053, 0.8758], ["Y", 0.2381, 0.9682, 0.5806], ["Ga", 0.5223, 0.3907, 0.7544], ["Y", 0.179, 0.7289, 0.8473], ["Ga", 0.3952, 0.5561, 0.7064], ["Y", 0.6828, 0.4751, 0.6846], ["O", 0.8805, 0.057, 0.5496], ["N", 0.2644, 0.9177, 0.9532], ["O", 0.0916, 0.5568, 0.672], ["O", 0.5476, 0.118, 0.9702], ["Ga", 0.7988, 0.936, 0.8903], ["N", 0.7611, 0.0402, 0.847], ["N", 0.1768, 0.5864, 0.5333], ["O", 0.3516, 0.6716, 0.7406], ["O", 0.3954, 0.9854, 0.6127], ["N", 0.1914, 0.1676, 0.563], ["Ga", 0.8395, 0.5843, 0.7848], ["O", 0.0829, 0.5555, 0.8637], ["O", 0.8359, 0.2252, 0.7912], ["Y", 0.7354, 0.6852, 0.5229], ["O", 0.8745, 0.454, 0.8076], ["Ga", 0.3203, 0.6642, 0.5352], ["O", 0.0036, 0.8318, 0.8279], ["Ga", 0.6732, 0.9802, 0.8042], ["N", 0.9427, 0.6501, 0.7533], ["O", 0.9769, 0.1024, 0.6849], ["O", 0.1807, 0.9191, 0.8697], ["N", 0.8555, 0.4909, 0.627], ["O", 0.9068, 0.245, 0.9568], ["O", 0.7726, 0.8157, 0.4799], ["N", 0.2563, 0.414, 0.6084], ["Ga", 0.8348, 0.3668, 0.5098], ["Y", 0.4549, 0.4229, 0.5947], ["O", 0.8306, 0.5167, 0.5294], ["O", 0.7314, 0.8988, 0.6849], ["O", 0.4058, 0.6426, 0.6591], ["O", 0.75, 0.3269, 0.5599], ["O", 0.7172, 0.2917, 0.4826], ["O", 0.6239, 0.3103, 0.7164], ["N", 0.9111, 0.298, 0.8728], ["Y", 0.5269, 0.6976, 0.7681], ["Y", 0.1322, 0.5929, 0.7361], ["Y", 0.0447, 0.4081, 0.8264], ["Ga", 0.942, 0.3639, 0.9245], ["Ga", 0.7112, 0.6934, 0.8471], ["O", 0.0491, 0.8826, 0.5548], ["O", 0.8943, 0.4984, 0.9453], ["Y", 0.2423, 0.4665, 0.8942], ["O", 0.6498, 0.5732, 0.5747], ["O", 0.6646, 0.8782, 0.7635], ["N", 0.6117, 0.3471, 0.797], ["Y", 0.9393, 0.6467, 0.907], ["Ga", 0.4359, 0.1518, 0.7841], ["O", 0.9329, 0.018, 0.4712], ["O", 0.3893, 0.2962, 0.761], ["Y", 0.57, 0.1994, 0.5082], ["O", 0.3522, 0.6871, 0.4841], ["O", 0.3081, 0.6496, 0.886], ["N", 0.6598, 0.634, 0.9676], ["N", 0.1134, 0.1273, 0.9725], ["Ga", 0.4924, 0.7657, 0.4796], ["O", 0.2076, 0.9868, 0.5101], ["N", 0.2744, 0.4509, 0.7049], ["Y", 0.5823, 0.0964, 0.8787], ["O", 0.233, 0.5461, 0.9536], ["O", 0.5898, 0.1018, 0.776], ["O", 0.9503, 0.8838, 0.7388], ["O", 0.6646, 0.6747, 0.6828], ["Ga", 0.3286, 0.1929, 0.538], ["N", 0.9196, 0.4058, 0.4517], ["Ga", 0.5249, 0.7521, 0.6662], ["O", 0.4526, 0.7636, 0.9611], ["Ga", 0.9113, 0.9223, 0.5773], ["Ga", 0.2789, 0.9917, 0.9034], ["N", 0.0828, 0.6413, 0.6025], ["O", 0.1548, 0.7298, 0.7822], ["O", 0.7564, 0.5614, 0.8805], ["O", 0.5782, 0.3717, 0.6412], ["Ga", 0.6077, 0.2315, 0.6672], ["N", 0.0787, 0.3139, 0.6488], ["N", 0.4171, 0.4531, 0.8599], ["N", 0.5708, 0.8003, 0.616], ["Y", 0.0362, 0.9004, 0.6805], ["Y", 0.4659, 0.9411, 0.9579], ["Ga", 0.6718, 0.6799, 0.9166], ["N", 0.7039, 0.6571, 0.7947], ["O", 0.945, 0.765, 0.9641], ["Y", 0.7728, 0.9903, 0.4984], ["Ga", 0.5049, 0.3334, 0.8408], ["N", 0.3477, 0.3097, 0.9698], ["N", 0.899, 0.9447, 0.6294], ["O", 0.9611, 0.2664, 0.5148], ["Y", 0.9135, 0.2193, 0.7319], ["O", 0.1803, 0.3654, 0.4791], ["Ga", 0.9205, 0.3491, 0.6441], ["Ga", 0.1177, 0.1853, 0.6808], ["O", 0.0979, 0.1636, 0.4527], ["O", 0.9111, 0.728, 0.667], ["Ga", 0.8603, 0.0883, 0.6462]]}, "definitions": "The barrier for holes is the channel's valence edge less the insulator's, and that for electrons is the insulator's conduction edge less the channel's. By our own rule, the glass's valence edge passes over one filled level for every 20 anions, which in oxides usually puts it 0.2 to 0.7 eV under the highest, and with nitrogen can put it further. Its conduction edge passes over up to as many empty levels that are spread over fewer than ten atoms.", "run_times": ["r²SCAN and HSE06 on the channel's crystal in our DFT code (8 atoms): 279 s on 16 vCPUs (AMD EPYC).", "melt, quench and vibrations of the glass with PET-MAD, 6 runs (115 atoms): 2,278 to 2,410 s each on 4 vCPUs (AMD EPYC).", "r²SCAN relaxation of the glass in our DFT code, 6 runs (115 atoms): 124 to 442 s each on 16 vCPUs (AMD EPYC, Intel Xeon).", "levels of the glass in our DFT code, once with HSE06 and twice with dielectric-dependent PBE0, 6 runs (115 atoms): 286 to 561 s each on 16 vCPUs (AMD EPYC, Intel Xeon).", "melt and quench of the insulator on the channel with PET-MAD, 10 runs (260 atoms): 672 to 1,534 s each on 16 vCPUs (AMD EPYC, Intel Xeon).", "r²SCAN relaxation of the stack in our DFT code, 10 runs (260 atoms): 292 to 2,366 s each on 16 vCPUs (AMD EPYC, Intel Xeon)."]}